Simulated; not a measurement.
{"step": "Ta((CH3)3CN)(N(CH3)2)2* → Ta((CH3)3CN)(N(CH3)2)* + N(CH3)2*", "face": "Al₃Ta(110)", "about": "Part of a network of reactions for the thermal atomic layer deposition of Al3Ta on itself. The slab was cut from the crystal at rev-vdW-DF2's lattice (a = 3.846, c = 8.550 Å), and is 8.1 Å thick, with its lowest 57% of atoms held and Al outermost. In rev-vdW-DF2 it had the lowest surface energy of 23 endings of 9 low-index faces that aren't polar, each in its smallest cell, at chemical potentials midway between those of the film's equilibria with its two neighbouring solids. In rev-vdW-DF2's tests of this slab with Cl, CO and an adatom, a finer k-mesh than the energies' moved an energy of adsorption by up to 0.01 eV (0.7%), a wider cell (where the site was the same) by 0.01 eV (0.6%), and more held layers by 0.04 eV (2.3%), where the percentages are of those energies' mean size.", "method": "Plane-wave PAW DFT in our DFT code. rev-vdW-DF2 made the structures and vibrations, from starts that learned potentials proposed, and r²SCAN+rVV10, optB88-vdW and RPBE are single points on those structures. optB88-vdW is close kin to rev-vdW-DF2, so their agreement shows little, and RPBE has no dispersion, so it binds large fragments too weakly. A star marks what is adsorbed. Each fragment is alone in its cell on a clean face, where a film that grows is crowded and rough. Energies are electronic, with no zero-point energy unless they say so. The slab is Al88Ta24, with its lowest 64 atoms held, in a cell of 1.86 nm² by 27.5 Å, with a dipole correction. Its k-mesh is 2×2 shifted for structures and 3×3 shifted for energies, which are extrapolated from a Gaussian smearing of 0.2 eV. Each energy had a search for lower electronic states. rev-vdW-DF2's also tested for a magnet, and the other methods have spin only where it found one. Wavenumbers are with the slab held still, so by the reduced mass the stretch of a bond to one of its atoms is too low, by up to about half where that atom is much the lighter. Reactants and products are each at their lowest found, and apart, from runs that aren't among those timed here. Atoms count as bonded within 1.22 times the sum of their covalent radii plus 0.1 Å, and hollows of different stacking aren't told apart.", "search": "The learned potential PET-MAD began 18 scans and 40 guesses with the bonds half made, and refined the lowest, which it also tried at 24 other places. Another learned potential climbed from 32 copies of the lowest tops. DFT tried 3 of the lowest paths, and a lower one may exist. Moves between sites and conformers are taken to be faster than the step. One calculator jumped between all these structures, which is the likely cause of any warning on its trajectory's energy.", "known_errors": ["Against 15 barriers of small molecules on Ru, Rh, Ir and NiAl, derived from measurements (three are those of functionals that match molecular beams, one of them RPBE), the mean absolute error was 0.41 eV (46% of the mean size) in rev-vdW-DF2, 0.50 (55%) in r²SCAN+rVV10, 0.35 (39%) in optB88-vdW and 0.16 (18%) in RPBE. On average rev-vdW-DF2 put the 7 from the gas 0.56 eV (77%) too low, the 5 splittings on the surface 0.29 eV (31%) too low and the 3 recombinations 0.28 eV (22%) too high. In rev-vdW-DF2, 29 differences between them of over 0.2 eV (0.87 on average) were 58% off, and 86% had the right sign. So rev-vdW-DF2 missed our pass mark (0.2 eV and 25%, with differences under 50% off and 85% right in sign). RPBE met it. Trends between faces are barely tested. No measured case had a halogen, a precursor or a large ligand, or was on Mo or a silicide.", "In all 26 whole reactions that were checked against tabulated enthalpies (of metal halides, carbonyls and RuO₄), all four methods put the way from the gaseous precursor to the film too far uphill, by a mean 1.6 to 1.9 eV a molecule (47% to 57% of the mean size). Their spread doesn't show this error, and how it's shared among the steps is unknown.", "A random 162 steps were searched again on PET-MAD alone, about three times as hard and from another seed. In rev-vdW-DF2 its top was over 0.1 eV lower (about 14% of a typical barrier) in 24, and that much higher in 11. Only 10 of the lower ones were converged saddles that lead to the products, and those were at most 0.5 eV lower.", "As a test of the program alone, VASP made r²SCAN+rVV10 single points on the same structures for 1099 steps of smaller fragments without spin. Its barriers differed from our DFT code's by a mean 0.004 eV (0.6% of their mean size), and by at most 0.03."], "outcome": "The top is a saddle that was converged on DFT's forces, with a negative curvature along its mode. DFT relaxations from its two sides gave the structures before and after it. Those could stop at 0.05 eV/Å, so either may be a shelf and no true minimum.", "top_above_the_reactants_eV": {"rev-vdW-DF2": 0.68, "r²SCAN+rVV10": 0.75, "optB88-vdW": 0.63, "RPBE": 0.74, "range": "0.12 eV, 17% of their mean size (0.12 eV without RPBE)"}, "reaction_energy_eV": {"rev-vdW-DF2": -0.33, "r²SCAN+rVV10": -0.29, "optB88-vdW": -0.33, "RPBE": -0.49, "range": "0.20 eV, 56% of their mean size (0.04 eV without RPBE)", "signs": "agree"}, "rates": {"about": "By transition-state theory, at kT/h over the highest in free energy of the top and the two sides, with no tunnelling, diffusion or count of equivalent paths. Where two fragments meet, a constant is per site, and is to be multiplied by both coverages. The adsorbate's atoms vibrate harmonically on a rigid slab, with imaginary modes and those under 50 cm⁻¹ raised to that, which understates the entropy of what is loosely bound.", "°C": [200, 300, 400], "forward": {"rev-vdW-DF2_zero_point_change_to_the_top_eV": -0.05, "rev-vdW-DF2_prefactor_over_the_top_at_300_°C_per_s": "9.6e+12", "log10_rate_constant_per_s": {"rev-vdW-DF2": [6.2, 7.5, 8.3], "r²SCAN+rVV10": [5.5, 6.8, 7.8], "optB88-vdW": [6.7, 7.9, 8.7], "RPBE": [5.5, 6.9, 7.8], "range": [1.2, 1.1, 0.9], "range_without_RPBE": [1.2, 1.1, 0.9]}}, "backward": {"rev-vdW-DF2_zero_point_change_to_the_top_eV": -0.02, "rev-vdW-DF2_prefactor_over_the_top_at_300_°C_per_s": "2.8e+12", "log10_rate_constant_per_s": {"rev-vdW-DF2": [1.9, 3.8, 5.1], "r²SCAN+rVV10": [1.5, 3.5, 4.8], "optB88-vdW": [2.4, 4.2, 5.4], "RPBE": [-0.5, 1.8, 3.4], "range": [2.9, 2.4, 2.0], "range_without_RPBE": [0.9, 0.7, 0.6]}}}, "in_rev-vdW-DF2": {"apart": {"Ta((CH3)3CN)(N(CH3)2)2*": "Ta to 4 Al and 1 Ta; N to 1 Al (×2)", "Ta((CH3)3CN)(N(CH3)2)*": "Ta to 4 Al and 1 Ta; N to 1 Al (×2)", "N(CH3)2*": "N to 2 Al"}, "along_the_path": {"before": {"eV_against_the_top_on_the_structures_mesh": -0.37, "parting_Ta1–N29_Å": 2.21, "bonded": "Ta to 4 Al and 1 Ta; N to 1 Al (×3)"}, "top": {"eV_against_the_top_on_the_structures_mesh": 0.0, "parting_Ta1–N29_Å": 3.29, "bonded": "Ta to 4 Al and 1 Ta; N to 1 Al (×3)"}, "after": {"eV_against_the_top_on_the_structures_mesh": -0.71, "parting_Ta1–N29_Å": 3.93, "bonded": "Ta to 4 Al and 1 Ta; N to 1 Al (×2); N to 2 Al"}}, "at_the_top": {"bonds_to_the_slab_Å": {"Ta1–Ta(s)": [2.68], "Ta1–Al(s)": [2.68, 2.81, 2.93, 3.06], "N15–Al(s)": [1.94], "N20–Al(s)": [2.08], "N29–Al(s)": [1.9]}, "own_bonds_Å": {"C2–C6": 1.54, "C6–C7": 1.54, "C6–C11": 1.54, "Ta1–N15": 1.92, "C6–N15": 1.47, "Ta1–N20": 2.17, "C16–N20": 1.48, "N20–C21": 1.48, "C25–N29": 1.46, "N29–C30": 1.46}, "bader_charge_e": -2.04, "bader_charges_e": {"Ta1": 0.7, "C2": 0.01, "C6": 0.38, "C7": 0.02, "C11": 0.01, "N15": -1.49, "C16": 0.3, "N20": -1.35, "C21": 0.26, "C25": 0.32, "N29": -1.36, "C30": 0.32}, "work_function_eV": {"clean": 4.01, "with_it": 3.53}, "d_band_centre_of_the_bonded_atoms_when_clean_eV": 0.47, "largest_move_of_a_slab_atom_Å": 0.27, "wavenumbers_cm-1": "90i 45 62 67 71 82 85 110 130 136 140 154 167 174 199 206 213 224 234 239 263 270 275 282 289 296 330 352 375 385 471 484 490 504 594 778 883 889 889 925 926 997 1007 1013 1015 1042 1059 1067 1084 1109 1121 1129 1166 1192 1199 1200 1218 1332 1335 1363 1376 1385 1399 1402 1407 1413 1419 1420 1423 1425 1427 1430 1439 1442 1444 1451 1455 1462 2792 2830 2850 2857 2875 2894 2911 2915 2921 2929 2938 2965 2979 2988 2991 2992 2999 3003 3018 3023 3103", "structure_Å": "Ta1 0.00 0.00 1.41; C2 1.43 3.28 3.14; H3 1.65 3.81 4.08; H4 2.24 2.55 2.95; H5 1.42 4.01 2.32; C6 0.07 2.57 3.24; C7 -1.03 3.62 3.49; H8 -0.83 4.15 4.43; H9 -2.02 3.15 3.56; H10 -1.04 4.36 2.68; C11 0.11 1.56 4.40; H12 -0.85 1.01 4.47; H13 0.92 0.83 4.24; H14 0.29 2.06 5.36; N15 -0.18 1.83 1.98; C16 -0.86 -2.65 3.08; H17 -1.89 -2.55 2.73; H18 -0.77 -2.16 4.07; H19 -0.63 -3.73 3.21; N20 0.08 -2.06 2.11; C21 1.45 -2.37 2.57; H22 1.60 -1.98 3.60; H23 2.21 -1.93 1.91; H24 1.62 -3.47 2.60; C25 -4.02 -1.51 2.74; H26 -3.73 -1.63 3.81; H27 -3.96 -2.49 2.25; H28 -5.09 -1.21 2.73; N29 -3.18 -0.53 2.08; C30 -3.32 0.76 2.73; H31 -4.38 1.10 2.75; H32 -3.00 0.72 3.79; H33 -2.73 1.53 2.22; Ta(s) -0.29 -0.05 -1.25; Al(s) -0.07 2.53 0.17; Al(s) -0.44 -2.61 0.17; Al(s) -2.71 -0.83 0.26; Al(s) 2.25 0.76 0.16"}}, "notes": ["Whatever has over nine atoms other than H is in a wider cell than the rest. Each energy is taken against its own cell's clean slab."], "run_times": ["a search for a fragment's poses with the learned potential PET-MAD (145 atoms): 1,329 s on 16 vCPUs (Intel Xeon).", "a search for a step's saddles with the learned potential PET-MAD (145 atoms): 1,682 s on 16 vCPUs (AMD EPYC).", "rev-vdW-DF2 search for a saddle and its ends in our DFT code, with the learned potential PET-MAD choosing the steps (145 atoms): 2,431 s on 16 vCPUs (AMD EPYC).", "rev-vdW-DF2 relaxation of a slab in our DFT code (112 atoms): 74 s on 16 vCPUs (AMD EPYC).", "rev-vdW-DF2 single point on a slab in our DFT code, with a search for lower electronic states, 2 runs (112 atoms): 42 to 577 s each on 16 vCPUs (AMD EPYC).", "r²SCAN+rVV10 single point on a slab in our DFT code, with a search for lower electronic states, 2 runs (112 to 145 atoms): 257 to 380 s each on 16 vCPUs (AMD EPYC).", "optB88-vdW single point on a slab in our DFT code, with a search for lower electronic states, 2 runs (112 to 145 atoms): 103 to 384 s each on 16 vCPUs (AMD EPYC, Intel Xeon).", "RPBE single point on a slab in our DFT code, with a search for lower electronic states, 2 runs (112 to 145 atoms): 89 to 301 s each on 16 vCPUs (Intel Xeon).", "searches for saddles and their ends with a learned potential, and not DFT (145 atoms): 11 s on one shared H100.", "a run of our DFT code that needed more memory (145 atoms): 1,204 s on 16 vCPUs (Intel Xeon).", "rev-vdW-DF2 single point on a slab in our DFT code, with a search for lower electronic states (145 atoms): 730 s on 32 vCPUs (Intel Xeon).", "rev-vdW-DF2 force constants of an adsorbate by finite differences in our DFT code, 6 runs (145 atoms): 752 to 6,291 s each on 16 vCPUs (AMD EPYC, Intel Xeon)."]}